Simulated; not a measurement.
{"formula": "SrCuPS4", "space_group": "I-4", "property": "refractive index and optical absorption", "method": {"name": "r²SCAN+rVV10 by independent particles, moved to HSE06's gap, without excitons, local fields, phonons or spin–orbit coupling", "program": "dft", "known_error": "In our tests on 54 crystals with direct gaps over 1.2 eV, it missed the refractive index measured below the gap by 3% on average, while Abbe numbers were about a quarter too high, and absorption near the edge was often only half the measured."}, "notes": ["Local fields, which are strong in a molecule or a molecular ion, would lower the index most along its bonds, and can halve the birefringence.", "The onsets share the error of HSE06's gap. In our tests on 80 compounds of Cu or Ag, HSE06 missed the measured gap by 0.35 eV on average, and was usually too narrow.", "Coordinates of k are in the reciprocal axes of the conventional cell.", "The remaining notes are on the crystal's structure and ground state.", "r²SCAN+rVV10 puts Cu's and Ag's filled d levels too high, so such a compound's gap is typically 0.6 to 1.1 eV too narrow, and can close."], "values": {"refractive_index_at_long_wavelengths": 2.27, "electronic_permittivity": 5.17, "refractive_index_at_589_nm": 2.4, "refractive_index_at_589_nm_by_polarisation": {"across c": 2.47, "along c": 2.24}, "birefringence_at_long_wavelengths": 0.201, "birefringence_at_589_nm": 0.226, "abbe_number": 13, "onset_of_direct_absorption_at_1_per_μm_eV": 3.21, "onset_above_band_gap_eV": 0.06, "onset_of_direct_absorption_at_10_per_μm_eV": 3.53, "direct_absorption_at_589_nm_per_μm": 0, "efficiency_of_an_ideal_solar_cell_0.5_μm_thick_by_direct_absorption_percent": 2.7}, "structure": {"cell": {"a": 6.572, "c": 7.772}, "sites": [["Sr", "2a", 0, 0, 0], ["Cu", "2b", 0, 0, 0.5], ["P", "2c", 0, 0.5, 0.25], ["S", "8g", 0.1543, 0.2632, 0.3672]], "relaxed_in": "r²SCAN+rVV10", "starting_structure": "a calculated one from the Alexandria database"}, "ground_state": {"method": "r²SCAN+rVV10", "program": "dft", "energy_above_hull_meV_per_atom": 114, "magnetic_order": "none"}, "notes_on_the_results": {"notes": ["Every transition is moved up by 0.97 eV, which makes the least direct gap 3.21 eV, as in HSE06. The band gap in HSE06 is 3.15 eV, and without phonons nothing is absorbed between the two.", "The transition across r²SCAN+rVV10's least direct gap, at a point near k = (0.11, 0.78, 0), is weak: its Kane energy 2|p|²/m is 0.27 eV, as a mean over polarisations (0.37 across c and 0.05 along c). The first transition at that point whose mean Kane energy is 1 eV or more lies 1.64 eV higher.", "The polarisations' onsets lie close together: their spread, from where one reaches 1 per μm to where all do, is 0.02 eV.", "Up to 10 eV, the mean ε₂, smoothed by 0.1 eV, has peaks of 6.6 at 5.0 eV, 6.4 at 7.0 eV and 6.8 at 8.9 eV.", "Sunlight (AM1.5G) offers 1.2 mA/cm² above the band gap of 3.15 eV, of which a film 500 nm thick on a mirror, with no reflection at its front, absorbs 1.0 by direct transitions. With only the radiative loss of a perfect absorber with that gap, a film's efficiency would be 2.7%."]}, "run_times": {"this_property": ["HSE06 single point with band energies (7 atoms, 4×4×4 k-mesh, bands at 2 k-points): 22 s on 16 vCPUs (Intel Xeon).", "r²SCAN+rVV10 single point with independent-particle optics, 2 runs (7 atoms, 108 k-points): 17 s (1 k-point for the optics, 18 empty bands) and 93 s (37 empty bands, k·p interpolation between the k-points) on 4 vCPUs (AMD EPYC).", "Together these used 13 vCPU-minutes."]}}